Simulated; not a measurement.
{"formula": "CsKEu2I6", "space_group": "Amm2", "property": "electric field gradients and quadrupole couplings", "method": {"name": "r²SCAN+rVV10", "program": "dft", "known_error": "In our tests on 74 crystals, none a known magnet or with a U, 83 quadrupole couplings lay typically 10% from the measured ones, but small ones can be far off, and in four salts with nearly degenerate d orbitals Fe's Mössbauer splittings were mostly 1.6 to 3 times too large."}, "notes": ["The gradients are for atoms at rest. Vzz is the tensor's principal value of largest size. A coupling is the size of eQVzz/h, for the isotope's tabulated quadrupole moment Q (Stone, IAEA, INDC(NDS)-0833, 2021). A site's number counts its element's sites in the structure's order.", "Spin–orbit coupling is left out, which can move the gradients at and beside Eu and I. In our tests it moved some heavy elements' by next to nothing, and Bi's in Bi₂Se₃ by over half.", "We haven't compared a gradient at Eu with measurement, so the known error doesn't cover it.", "The gradients are those of the magnetic state, whose order, uneven filling of the orbitals or slight distortion can give a site a gradient or an asymmetry that the structure's symmetry forbids. Where it makes a site's atoms differ, the largest is given. An NQR line leaves out the hyperfine field of that order, which would split it.", "The remaining notes are on the crystal's structure and ground state.", "r²SCAN can make the volume of a compound of divalent Eu 5% too small.", "r²SCAN puts europium's filled 4f states too high, so the real gap may be much wider than r²SCAN's.", "With spin–orbit coupling a gap in r²SCAN+rVV10 is usually too narrow, so it needn't be nearer the real one than the gap without.", "r²SCAN+rVV10 can choose the wrong magnetic order, or give one to a crystal that really has none."], "caution": "Some of these results are doubtful; see the notes after them.", "structure": {"cell": {"a": 6.379, "b": 12.17, "c": 12.205}, "sites": [["Cs", "2a", 0, 0, 0], ["K", "2a", 0, 0, 0.4458], ["Eu", "4e", 0.5, 0.2478, 0.7468], ["I", "2b", 0.5, 0, 0.1777], ["I", "2b", 0.5, 0, 0.8257], ["I", "4d", 0, 0.238, 0.2546], ["I", "4e", 0.5, 0.1701, 0.4971]], "relaxed_in": "r²SCAN+rVV10", "starting_structure": "a calculated one, made by putting other elements into a structure from the Materials Project or the Crystallography Open Database and relaxing it with the learned potential PET-OMat"}, "values": {"sites": {"Cs": {"Vzz_1e21_V_per_m2": 5.75, "asymmetry": 0.8, "isotope": "133Cs", "quadrupole_coupling_size_MHz": 0.477, "highest_NQR_line_MHz": 0.095}, "K": {"Vzz_1e21_V_per_m2": 0.85, "asymmetry": 0.05, "isotope": "39K", "quadrupole_coupling_size_MHz": 1.24, "highest_NQR_line_MHz": 0.62}, "Eu": {"Vzz_1e21_V_per_m2": 1.83, "asymmetry": 0.66, "isotope": "151Eu", "quadrupole_coupling_size_MHz": 40.0, "highest_NQR_line_MHz": 11.2}, "I1": {"Vzz_1e21_V_per_m2": 9.84, "asymmetry": 0.32, "Vzz_axis": "along b", "isotope": "127I", "quadrupole_coupling_size_MHz": 164, "highest_NQR_line_MHz": 48.1}, "I2": {"Vzz_1e21_V_per_m2": 9.95, "asymmetry": 0.51, "Vzz_axis": "along b", "isotope": "127I", "quadrupole_coupling_size_MHz": 165, "highest_NQR_line_MHz": 47.4}, "I3": {"Vzz_1e21_V_per_m2": 8.38, "asymmetry": 0.16, "Vzz_axis": "along a (towards a neighbouring Eu)", "isotope": "127I", "quadrupole_coupling_size_MHz": 139, "highest_NQR_line_MHz": 41.6}, "I4": {"Vzz_1e21_V_per_m2": 8.47, "asymmetry": 0.79, "Vzz_axis": "along c", "isotope": "127I", "quadrupole_coupling_size_MHz": 141, "highest_NQR_line_MHz": 38.6}}}, "ground_state": {"method": "r²SCAN+rVV10", "program": "dft", "energy_above_hull_meV_per_atom": 53, "magnetic_order": "ferromagnetic", "kind_of_order_is_decided_in_this_method": false}, "notes_on_the_results": {"notes": ["By Löwdin's projections, I1's p orbital along the axis of Vzz holds 1.74 electrons, and the two across it 1.81 each on average; I2's p orbital along the axis of Vzz holds 1.73 electrons, and the two across it 1.81 each on average; I4's p orbital along the axis of Vzz holds 1.75 electrons, and the two across it 1.85 each on average. These counts move charge from anions to cations, so they compare only between sites with like neighbours, and to about 0.03 electron. In our tests an imbalance of under 0.2 electron followed the gradient poorly.", "Where the asymmetry is near 1, Vzz's sign and axis say little.", "The remaining notes are on the crystal's structure and ground state.", "The magnetic order is undecided, since the lowest states are too close to rank with confidence.", "The gap depends on the order: in r²SCAN+rVV10 and on the same k-points, another state, with opposed spins and no net moment, has a gap that is 0.20 eV wider."]}, "run_times": {"this_property": ["r²SCAN+rVV10 single point with electric field gradients (10 atoms, 72 k-points, spin-polarised): 93 s on 16 vCPUs (Intel Xeon).", "r²SCAN+rVV10 single point (10 atoms, 72 k-points, spin-polarised): 80 s on 16 vCPUs (Intel Xeon).", "Together these used 46 vCPU-minutes."]}}